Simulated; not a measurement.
{"formula": "BaSrMnTe3", "space_group": "Cmcm", "property": "relaxed structure and formation energy", "method": {"name": "r²SCAN+rVV10", "program": "dft", "known_error": "On compounds with a large volume per atom in our tests, it missed measured formation enthalpies by 0.06 eV per atom and volumes by 1.7% on average. Its competing phases and elements may have used any of our builds. Put on one zero, their energies agreed within 0.13 meV per atom in nine of ten, but about one magnetic run in fifty ended in another state."}, "notes": ["A learned potential took the relaxation's first steps, and DFT finished it. No distortion of lower symmetry was looked for, except any that an order of spins or orbitals brings, so the crystal may be unstable against one.", "The values with spin–orbit coupling rest on a further run, with no atom moved and the spins started along c. All the others leave it out.", "The hull is built from a list of measured and predicted phases of these elements, in the same method. Most of those were relaxed by a learned potential and then loosely by DFT, which in a few left the potential's cell as it was.", "In our tests the cohesive energies of 22 transition metals missed by 0.4 eV per atom on average, and a compound carries its elements' errors in proportion.", "A label such as Te1 counts that element's sites, in the structure's order.", "Our list of phases has no other structure of this formula, so none was compared.", "Its gap is called direct or indirect in the zone of the magnetic cell, which is twice as large as the crystal's primitive cell and folds its bands.", "Without a U, the gap in r²SCAN+rVV10 of a compound with moments on an open d shell can be several times too narrow.", "With spin–orbit coupling a gap in r²SCAN+rVV10 is usually too narrow, so it needn't be nearer the real one than the gap without.", "r²SCAN+rVV10 can choose the wrong magnetic order, or give one to a crystal that really has none."], "caution": "Some of these results are doubtful; see the notes after them.", "values": {"formation_energy_eV_per_atom": -1.556, "energy_above_hull_meV_per_atom": 28, "cohesive_energy_eV_per_atom": 4.08, "band_gap_eV": 1.65, "gap_is_direct": false, "least_direct_gap_eV": 1.81, "density_g_per_cm3": 5.16, "volume_Å3_per_atom": 35.56, "magnetic_order": "antiferromagnetic", "kind_of_order_is_decided_in_this_method": true, "net_moment_μB_per_formula_unit": 0.0, "formation_energy_with_spin_orbit_eV_per_atom": -1.548, "band_gap_with_spin_orbit_eV": 1.46, "dimensions_of_bonding": 3, "is_polar": false, "nearest_neighbours_Å": {"Mn–Te": 2.71, "Sr–Te": 3.26, "Ba–Te": 3.53}, "neighbours": {"Ba": "8 Te (4 at 3.53, 2 at 3.54 and 2 at 4.31 Å) and 3 Mn (2 at 3.97 and 1 at 4.27 Å) [1 more Te at 4.82 Å]", "Sr": "6 Te (2 at 3.26 and 4 at 3.30 Å) [SrTe₆ octahedron]", "Mn": "4 Te (2 at 2.71 and 2 at 2.81 Å) [MnTe₄ tetrahedron, angles 105 to 111°]", "Te1": "2 Mn at 2.81 Å (111° apart), 2 Sr at 3.26 Å and 2 Ba at 3.54 Å", "Te2": "1 Mn at 2.71 Å, 2 Sr at 3.30 Å and 3 Ba (2 at 3.53 and 1 at 4.31 Å)"}, "shortest_distances_of_other_pairs_Å": {"Sr–Mn": 3.88}, "lowest_mixture_of_other_formulas": [{"formula": "Ba2MnTe3", "space_group": "Pnma", "share_of_atoms": 0.5, "formation_energy_eV_per_atom": -1.617, "structure_is_from": "the Materials Project"}, {"formula": "SrTe", "space_group": "Fm-3m", "share_of_atoms": 0.333, "formation_energy_eV_per_atom": -2.04, "structure_is_from": "the Materials Project"}, {"formula": "MnTe", "space_group": "P4/nmm", "share_of_atoms": 0.167, "formation_energy_eV_per_atom": -0.568, "structure_is_from": "our own calculations"}], "energy_above_that_mixture_meV_per_atom": 28}, "structure": {"cell": {"a": 4.623, "b": 15.006, "c": 12.303}, "sites": [["Ba", "4c", 0, 0.2497, 0.25], ["Sr", "4a", 0, 0, 0], ["Mn", "4c", 0, 0.5342, 0.25], ["Te", "4c", 0, 0.9283, 0.25], ["Te", "8f", 0, 0.3557, 0.5755]], "relaxed_in": "r²SCAN+rVV10", "before_relaxation": {"source": "a calculated one from the Open Quantum Materials Database", "space_group": "Cmcm", "cell": {"a": 4.648, "b": 15.131, "c": 12.433}, "sites": [["Ba", "4c", 0, 0.2493, 0.25], ["Sr", "4a", 0, 0, 0], ["Mn", "4c", 0, 0.5351, 0.25], ["Te", "4c", 0, 0.9291, 0.25], ["Te", "8f", 0, 0.3564, 0.5774]]}}, "notes_on_the_results": {"notes": ["In a separate calculation of its elastic constants at 0 K, a strain lowered the structure's energy, so it came out mechanically unstable. These values are for it undistorted.", "Through its 8 Te, Ba shares faces with 2 Ba, edges with 4 Ba, 6 Sr and 3 Mn, and corners with 4 Sr and 4 Mn. Through its 6 Te, Sr shares edges with 6 Ba, 2 Sr and 4 Mn, and corners with 4 Ba and 2 Sr (Sr–Te–Sr 141°). Through its 4 Te, Mn shares edges with 3 Ba and 4 Sr, and corners with 4 Ba and 2 Mn (Mn–Te–Mn 111°).", "The formation energy is relative to bcc Ba, fcc Sr (ferromagnetic in r²SCAN+rVV10, unlike the real metal; the moments lower that metal by about 8 meV per Sr atom), antiferromagnetic δ-Mn (lower in r²SCAN+rVV10 than its usual form) and trigonal Te.", "The MnTe in the mixture lies 12 meV per atom below its usual form, which is in space group P6_3/mmc (COD 1537607).", "Its band edges weren't searched for again with spin–orbit coupling, so its gap with that may be too wide."]}, "run_times": {"relaxation_and_ground_state": ["The learned potential PET-OMat, first guess at the structure, which DFT may not use (12 atoms): 12 s on 4 vCPUs (Intel Xeon).", "r²SCAN+rVV10 single point, 6 runs (12 atoms, spin-polarised): from 17 s (24 k-points, light settings) to 23 s (48 k-points, light settings) on 4 vCPUs (AMD EPYC), summing to 2.0 min.", "r²SCAN+rVV10 single point, 7 runs (24 atoms, spin-polarised, light settings): from 10 s (12 k-points) to 20 s (24 k-points) on 16 vCPUs (AMD EPYC), summing to 88 s.", "r²SCAN+rVV10 relaxation, 4 runs (spin-polarised): from 16 s (12 atoms, 24 k-points, 6 steps) to 38 s (24 atoms, 48 k-points, 2 steps) on 16 vCPUs (AMD EPYC), summing to 1.8 min.", "r²SCAN+rVV10 single point with band energies, 3 runs (24 atoms, spin-polarised): from 26 s (8 k-points, bands at 14 k-points) to 97 s (48 k-points, bands at 63 k-points) on 16 vCPUs (AMD EPYC), summing to 2.9 min.", "r²SCAN+rVV10+SOC single point with band energies (24 atoms, 8 k-points, bands at 14 k-points): 10 min on 16 vCPUs (AMD EPYC).", "Together these used 4.5 vCPU-hours."]}}